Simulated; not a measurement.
{"formula": "MnTi2S6", "space_group": "P-3m1", "property": "magnetic ground state among collinear orders", "method": {"name": "r²SCAN+rVV10", "program": "dft", "known_error": "On insulators without a U in our tests, it told rightly whether a magnet has a net moment or is an antiferromagnet in 124 of 135, missed measured ordered moments by 0.4 μB on average, and gave an order to 9 of 22 that really have none. Its competing phases and elements may have used one too. Put on one zero, their energies agreed within 0.13 meV per atom in nine of ten, but about one magnetic run in fifty ended in another state."}, "notes": ["The moments are spins alone, and a site's is that within a sphere whose radius is about 0.4 of its atom's shortest bond.", "A label such as S1 counts that element's sites, in the structure's order."], "caution": "Some of these results are doubtful; see the notes after them.", "values": {"magnetic_order": "ferromagnetic", "kind_of_order_is_decided_in_this_method": false, "net_moment_μB_per_formula_unit": 3.0, "magnetisation_T": 0.21, "site_moments_μB": {"Mn": 3.04, "S1": -0.1}, "list_of_orders": [{"order": "spins opposed in none of the Mn–Mn pairs at 3.40 Å, none at 5.88 Å and all at 17.05 Å", "energy_meV_per_magnetic_atom": 0.0}, {"order": "spins opposed in none of the Mn–Mn pairs at 3.40 Å, none at 5.88 Å and half at 17.05 Å", "energy_meV_per_magnetic_atom": 0.0}, {"order": "parallel spins", "energy_meV_per_magnetic_atom": 0}, {"order": "spins opposed in 1/3 of the Mn–Mn pairs at 3.40 Å, 2/3 at 5.88 Å and none at 17.05 Å", "energy_meV_per_magnetic_atom": 11.4}]}, "structure": {"cell": {"a": 3.395, "c": 17.052}, "sites": [["Mn", "1a", 0, 0, 0], ["Ti", "2c", 0, 0, 0.3312], ["S", "2d", "1/3", "2/3", 0.0756], ["S", "2d", "1/3", "2/3", 0.414], ["S", "2d", "1/3", "2/3", 0.7516]], "relaxed_in": "r²SCAN+rVV10", "starting_structure": "a calculated one, made by putting other elements into a structure from the Materials Project or the Crystallography Open Database and relaxing it with the learned potential PET-OMat"}, "ground_state": {"method": "r²SCAN+rVV10", "program": "dft", "energy_above_hull_meV_per_atom": 1}, "notes_on_the_results": {"notes": ["By their coarse meshes of k-points, the list's energies can be several meV off.", "The magnetic order is undecided, since the lowest states are too close to rank with confidence. One of them has opposed spins and no net moment, and the values are for another.", "This is the lowest state found from ten collinear starts. The list's distances and energies, per Mn, are from rougher runs with fewer k-points, on the structure relaxed from parallel spins. With the full k-points, and relaxed only where that promised a gain, the best other state lies within 0.1 meV per Mn of it. The list leaves out further states, from +39 up.", "Calculated moments can open a gap as narrow as this crystal's in one that is really a metal, as r²SCAN's do in TaSe₂, though a real gap may also be wider."]}}